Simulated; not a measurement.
{"formula": "Ca4AsNTe", "space_group": "Cmcm", "property": "core-level binding energy in X-ray photoemission", "of": {"line": "Ca 2p3/2"}, "method": {"name": "HSE06 without the valence electrons' spin–orbit coupling, with a core electron taken out of one atom in a supercell of 56 atoms, and the valence electrons relaxed (ΔSCF)", "program": "dft", "known_error": "In our tests without moments, this calculation in HSE06 missed 25 measured lines of B to Ti by 0.45 eV on average, mostly on the low side."}, "notes": ["The hole leaves the supercell charged. The DFT code adds 0.23 eV for its periodic images, with the electrons' permittivity of 6.7 to 7.2 that it gives in r²SCAN.", "Counted from the valence band's top, an energy tells as much of that top as of the atom's charge, and a spectrum that is counted from the Fermi level would lie higher.", "If the valence band's top is mainly of the p states of Te, spin–orbit coupling would raise it, and the energy with it, by tenths of an eV.", "The sites of Ca are numbered as the structure lists them, and a value without a site is the mean over its atoms.", "The energies are the calculation's own, with no measured line to set their scale. In the supercell, the DFT code's search for a lower state of the electrons was off. Satellites, vibrations and surfaces are left out.", "The remaining notes are on the crystal's structure and ground state.", "Without spin–orbit coupling, a narrow gap in r²SCAN+rVV10 of a compound of Sb, Te, Hg or Tl can be too wide as well as too narrow."], "values": {"binding_energy_from_the_valence_band_top_eV": 344.67, "binding_energy_from_the_valence_band_top_by_site_eV": {"Ca1": 345.42, "Ca2": 345.21, "Ca3": 344.01}, "counted_from": "the valence band's top"}, "structure": {"cell": {"a": 6.635, "b": 15.467, "c": 6.642}, "sites": [["Ca", "4c", 0, 0.0831, 0.25], ["Ca", "4c", 0, 0.4031, 0.25], ["Ca", "8d", 0.25, 0.25, 0], ["As", "4c", 0, 0.8872, 0.25], ["N", "4c", 0, 0.2505, 0.25], ["Te", "4c", 0, 0.6042, 0.25]], "relaxed_in": "r²SCAN+rVV10", "starting_structure": "a calculated one from the Alexandria database"}, "ground_state": {"method": "r²SCAN+rVV10", "program": "dft", "energy_above_hull_meV_per_atom": 8, "magnetic_order": "none"}, "notes_on_the_results": {"notes": ["The same calculation in plain r²SCAN gives a mean of 347.44 eV. Part of that difference is the core's own, and alike in all of the element's crystals."]}, "run_times": {"this_property": ["HSE06 single point (14 atoms, 24 k-points): 24 s on 16 vCPUs (AMD EPYC).", "r²SCAN DFPT permittivity and Born charges with their ground state (14 atoms, 120 k-points, further k-points of its own for the field's response): 86 s on 16 vCPUs (AMD EPYC).", "pydefect, image-charge correction: 2 s on 4 vCPUs (AMD EPYC).", "HSE06 ΔSCF core-level binding energy from a ground state and a spin-polarised core-hole run, 3 runs (56 atoms, 8 k-points): 25 to 48 min each on 32 vCPUs (Intel Xeon), summing to 1.8 h.", "r²SCAN+rVV10 single point (14 atoms, 32 k-points): 18 s on 4 vCPUs (AMD EPYC).", "r²SCAN single point (14 atoms, 32 k-points): 20 s on 4 vCPUs (AMD EPYC).", "r²SCAN ΔSCF core-level binding energy from a ground state and a spin-polarised core-hole run, 3 runs (56 atoms, 8 k-points): 84 s to 2.1 min each on 16 vCPUs (AMD EPYC), summing to 5.3 min.", "Together these used 58 vCPU-hours."]}}